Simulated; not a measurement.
{"formula": "MoBe2", "space_group": "P6_3/mmc", "property": "Raman spectrum", "method": {"name": "harmonic modes at Γ, from force constants by perturbation theory in r²SCAN", "program": "The DFT code, with our own scripts for the modes and their symmetries", "known_error": "In our tests on 8 metals, half of 23 measured Raman lines were met within 2.1%, but three were 13 to 15% off."}, "notes": ["The lines' areas aren't calculated.", "The k-points can move a metal's low modes far: in our tests a denser mesh raised one by half in one metal, and made a large imaginary one real in another."], "caution": "Some of these results are doubtful; see the notes after them.", "values": {"lines_allowed_by_symmetry": 7, "strongest_line_cm-1": null, "strongest_line_percent_of_area": null, "strongest_line_efficiency_1e-9_per_cm_per_sr": null, "total_efficiency_1e-9_per_cm_per_sr": null, "lines": [{"frequency_cm-1": 206, "symmetry": "E1g", "kinetic_energy_and_motion": "Mo 99%"}, {"frequency_cm-1": 210, "symmetry": "E2g", "kinetic_energy_and_motion": "Mo 96%"}, {"frequency_cm-1": 225, "symmetry": "A1g", "kinetic_energy_and_motion": "Mo 100%"}, {"frequency_cm-1": 417, "symmetry": "E2g", "kinetic_energy_and_motion": "Be 97%"}, {"frequency_cm-1": 503, "symmetry": "E1g", "kinetic_energy_and_motion": "Be 99%"}, {"frequency_cm-1": 597, "symmetry": "E2g", "kinetic_energy_and_motion": "Be 99%"}, {"frequency_cm-1": 692, "symmetry": "A1g", "kinetic_energy_and_motion": "Be 100%"}], "optical_modes_by_where_symmetry_allows_them": {"Raman": "2A1g + 2E1g + 3E2g", "infrared": "2A2u + 3E1u", "neither Raman nor infrared": "A2g + 2B1g + B1u + 3B2u + 3E2u"}}, "structure": {"cell": {"a": 4.437, "c": 7.291}, "sites": [["Mo", "4f", "1/3", "2/3", 0.0623], ["Be", "2a", 0, 0, 0], ["Be", "6h", 0.8303, 0.6606, 0.25]], "relaxed_in": "r²SCAN", "starting_structure": "a calculated one from the Materials Project"}, "ground_state": {"method": "r²SCAN", "program": "dft", "energy_above_hull_meV_per_atom": 0, "magnetic_order": "none"}, "notes_on_the_results": {"notes": ["In r²SCAN the crystal has no gap, so any laser would be in resonance.", "A separate calculation of its harmonic spectrum, by frozen waves, found no imaginary mode at its own wavevectors."]}, "run_times": {"this_property": ["r²SCAN DFPT Γ-point phonons with their ground state (12 atoms, 847 k-points): 7.7 min on 16 vCPUs (Intel Xeon)."]}}